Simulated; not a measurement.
{"series": "on hydroxylated α-Al₂O₃(0001), with 15.3 bridging OH per nm²: NbL₅ binds at O–H and loses L as HL", "what_changes": "the ligand L", "about": "These values are gathered from the members' own records, and the series may have further members that aren't given here. A pair of members is compared in the methods that have both. The methods disagree on it if two put it in opposite orders, each by more than any stated margin, and it's otherwise too close to tell if one is within that margin. Signs are counted likewise. A percentage is null where the mean size is within the margin. Agreement between methods doesn't show that they're right.", "quantities": [{"quantity": "the barrier from the lowest earlier minimum on the surface to the saddle, in eV", "methods_and_checks": ["Plane-wave PAW DFT on slabs in VASP 6.6.1, with no zero-point terms. A learned potential proposed the structures, r²SCAN+rVV10 converged them, and any other method is a single point on those. This sort of step missed our check against measurements. Against 4 measured apparent activation energies, of silanes with silica's OH and of water with Al–CH₃, with zero-point terms added, r²SCAN+rVV10 was off by 0.27 eV on average (31% of their mean size), and too low in 2. On the same structures the error was 0.26 eV (30%) in HSE06-D3(BJ), 0.28 eV (33%) in rev-vdW-DF2, 0.48 eV (56%) in RPBE. Of 5 differences over 0.3 eV between those cases, r²SCAN+rVV10 had the right sign in 3, and was off by 0.45 eV (55%) on average. One reference was measured in supercritical CO₂, and one is our slope through two measured rates. No barrier of a metal precursor, or on a nitride, was checked. As a rough test of energies, one molecule's ligand exchanges in r²SCAN+rVV10 released this share of a whole cycle's measured heat, which includes the film's condensation: 72% for Al₂O₃. These checks, and any counts of repeated searches, are from calculations in our DFT code, another code. On our DFT code's structures for 81 cases, VASP's barriers and energies differed from that code's by a mean 0.016 eV in r²SCAN+rVV10 (1.4% of their mean size), by 0.009 eV or less in HSE06-D3(BJ) and RPBE (under 1%), and by 0.031 eV in rev-vdW-DF2 (3%). In the 38 quickest of 64 cases that were repeated whole, r²SCAN+rVV10's values differed by a median 0.013 eV (1%). But three of those searches ended with another path or site, and had values up to fourfold, or 1.5 eV, apart. RPBE has no dispersion term, so can put a state that dispersion binds, as it does a large adsorbed molecule, far too high. The methods' agreement is therefore also counted without it."], "members": [{"member": "Cl", "note": "Its own record lists a doubt. Its largest rise ends at a product far above its lowest. Its barrier is out of a deeper well, in which a bond has already changed.", "r²SCAN+rVV10": 0.73, "HSE06-D3(BJ)": 0.71, "rev-vdW-DF2": 0.7, "RPBE": 0.42}, {"member": "F (monomer)", "note": "Its own record lists a doubt.", "r²SCAN+rVV10": 0.68, "HSE06-D3(BJ)": 0.78, "rev-vdW-DF2": 0.79, "RPBE": 1.06}, {"member": "OEt (monomer)", "note": "Its own record lists a doubt. Its largest rise ends at a product far above its lowest.", "r²SCAN+rVV10": 0.58, "HSE06-D3(BJ)": 0.57, "rev-vdW-DF2": 0.45, "RPBE": 0.43}], "agreement": {"margin": 0.03, "all methods but RPBE": {"on_each_member's_sign": {"agree": 3, "disagree": 0}, "on_each_pair's_order": {"agree": 2, "disagree": 1}}, "all methods": {"on_each_member's_sign": {"agree": 3, "disagree": 0}, "on_each_pair's_order": {"agree": 1, "disagree": 1, "too_close_to_tell": 1}}, "HSE06-D3(BJ) against r²SCAN+rVV10": {"on_each_member's_sign": {"agree": 3, "disagree": 0}, "on_each_pair's_order": {"agree": 2, "disagree": 1}, "mean_difference": 0.0233, "mean_absolute_difference_as_percent_of_the_mean_size": 6.5, "mean_absolute_difference_in_changes_between_members_as_percent_of_their_mean_size": 80.0}, "rev-vdW-DF2 against r²SCAN+rVV10": {"on_each_member's_sign": {"agree": 3, "disagree": 0}, "on_each_pair's_order": {"agree": 2, "disagree": 1}, "mean_difference": -0.0167, "mean_absolute_difference_as_percent_of_the_mean_size": 13.6, "mean_absolute_difference_in_changes_between_members_as_percent_of_their_mean_size": 160.0}, "RPBE against r²SCAN+rVV10": {"on_each_member's_sign": {"agree": 3, "disagree": 0}, "on_each_pair's_order": {"agree": 1, "disagree": 1, "too_close_to_tell": 1}, "mean_difference": -0.0267, "mean_absolute_difference_as_percent_of_the_mean_size": 42.2, "mean_absolute_difference_in_changes_between_members_as_percent_of_their_mean_size": 460.0}}}, {"quantity": "the largest rise on the whole way from the reactants to the products, any desorption included, in eV", "methods_and_checks": ["Plane-wave PAW DFT on slabs in VASP 6.6.1, with no zero-point terms. A learned potential proposed the structures, r²SCAN+rVV10 converged them, and any other method is a single point on those. This sort of step missed our check against measurements. Against 4 measured apparent activation energies, of silanes with silica's OH and of water with Al–CH₃, with zero-point terms added, r²SCAN+rVV10 was off by 0.27 eV on average (31% of their mean size), and too low in 2. On the same structures the error was 0.26 eV (30%) in HSE06-D3(BJ), 0.28 eV (33%) in rev-vdW-DF2, 0.48 eV (56%) in RPBE. Of 5 differences over 0.3 eV between those cases, r²SCAN+rVV10 had the right sign in 3, and was off by 0.45 eV (55%) on average. One reference was measured in supercritical CO₂, and one is our slope through two measured rates. No barrier of a metal precursor, or on a nitride, was checked. As a rough test of energies, one molecule's ligand exchanges in r²SCAN+rVV10 released this share of a whole cycle's measured heat, which includes the film's condensation: 72% for Al₂O₃. These checks, and any counts of repeated searches, are from calculations in our DFT code, another code. On our DFT code's structures for 81 cases, VASP's barriers and energies differed from that code's by a mean 0.016 eV in r²SCAN+rVV10 (1.4% of their mean size), by 0.009 eV or less in HSE06-D3(BJ) and RPBE (under 1%), and by 0.031 eV in rev-vdW-DF2 (3%). In the 38 quickest of 64 cases that were repeated whole, r²SCAN+rVV10's values differed by a median 0.013 eV (1%). But three of those searches ended with another path or site, and had values up to fourfold, or 1.5 eV, apart. RPBE has no dispersion term, so can put a state that dispersion binds, as it does a large adsorbed molecule, far too high. The methods' agreement is therefore also counted without it."], "members": [{"member": "Cl", "note": "Its own record lists a doubt. Its largest rise ends at a product far above its lowest. Its barrier is out of a deeper well, in which a bond has already changed.", "r²SCAN+rVV10": 0.83, "HSE06-D3(BJ)": 0.74, "rev-vdW-DF2": 0.82, "RPBE": 0.42}, {"member": "F (monomer)", "note": "Its own record lists a doubt.", "r²SCAN+rVV10": 0.76, "HSE06-D3(BJ)": 0.78, "rev-vdW-DF2": 0.79, "RPBE": 1.06}, {"member": "OEt (monomer)", "note": "Its own record lists a doubt. Its largest rise ends at a product far above its lowest.", "r²SCAN+rVV10": 1.62, "HSE06-D3(BJ)": 1.42, "rev-vdW-DF2": 1.47, "RPBE": 1.17}], "agreement": {"margin": 0.03, "all methods but RPBE": {"on_each_member's_sign": {"agree": 3, "disagree": 0}, "on_each_pair's_order": {"agree": 2, "disagree": 1}}, "all methods": {"on_each_member's_sign": {"agree": 3, "disagree": 0}, "on_each_pair's_order": {"agree": 2, "disagree": 1}}, "HSE06-D3(BJ) against r²SCAN+rVV10": {"on_each_member's_sign": {"agree": 3, "disagree": 0}, "on_each_pair's_order": {"agree": 2, "disagree": 1}, "mean_difference": -0.09, "mean_absolute_difference_as_percent_of_the_mean_size": 9.7, "mean_absolute_difference_in_changes_between_members_as_percent_of_their_mean_size": 25.6}, "rev-vdW-DF2 against r²SCAN+rVV10": {"on_each_member's_sign": {"agree": 3, "disagree": 0}, "on_each_pair's_order": {"agree": 2, "disagree": 0, "too_close_to_tell": 1}, "mean_difference": -0.0433, "mean_absolute_difference_as_percent_of_the_mean_size": 5.9, "mean_absolute_difference_in_changes_between_members_as_percent_of_their_mean_size": 20.9}, "RPBE against r²SCAN+rVV10": {"on_each_member's_sign": {"agree": 3, "disagree": 0}, "on_each_pair's_order": {"agree": 2, "disagree": 1}, "mean_difference": -0.187, "mean_absolute_difference_as_percent_of_the_mean_size": 36.1, "mean_absolute_difference_in_changes_between_members_as_percent_of_their_mean_size": 87.2}}}, {"quantity": "the saddle's energy from the gas, in eV", "methods_and_checks": ["Plane-wave PAW DFT on slabs in VASP 6.6.1, with no zero-point terms. A learned potential proposed the structures, r²SCAN+rVV10 converged them, and any other method is a single point on those. This sort of step missed our check against measurements. Against 4 measured apparent activation energies, of silanes with silica's OH and of water with Al–CH₃, with zero-point terms added, r²SCAN+rVV10 was off by 0.27 eV on average (31% of their mean size), and too low in 2. On the same structures the error was 0.26 eV (30%) in HSE06-D3(BJ), 0.28 eV (33%) in rev-vdW-DF2, 0.48 eV (56%) in RPBE. Of 5 differences over 0.3 eV between those cases, r²SCAN+rVV10 had the right sign in 3, and was off by 0.45 eV (55%) on average. One reference was measured in supercritical CO₂, and one is our slope through two measured rates. No barrier of a metal precursor, or on a nitride, was checked. As a rough test of energies, one molecule's ligand exchanges in r²SCAN+rVV10 released this share of a whole cycle's measured heat, which includes the film's condensation: 72% for Al₂O₃. These checks, and any counts of repeated searches, are from calculations in our DFT code, another code. On our DFT code's structures for 81 cases, VASP's barriers and energies differed from that code's by a mean 0.016 eV in r²SCAN+rVV10 (1.4% of their mean size), by 0.009 eV or less in HSE06-D3(BJ) and RPBE (under 1%), and by 0.031 eV in rev-vdW-DF2 (3%). In the 38 quickest of 64 cases that were repeated whole, r²SCAN+rVV10's values differed by a median 0.013 eV (1%). But three of those searches ended with another path or site, and had values up to fourfold, or 1.5 eV, apart. RPBE has no dispersion term, so can put a state that dispersion binds, as it does a large adsorbed molecule, far too high. The methods' agreement is therefore also counted without it."], "members": [{"member": "Cl", "note": "Its own record lists a doubt. Its largest rise ends at a product far above its lowest. Its barrier is out of a deeper well, in which a bond has already changed.", "r²SCAN+rVV10": -0.89, "HSE06-D3(BJ)": -1.15, "rev-vdW-DF2": -0.85, "RPBE": 0.42}, {"member": "F (monomer)", "note": "Its own record lists a doubt.", "r²SCAN+rVV10": -1.25, "HSE06-D3(BJ)": -1.12, "rev-vdW-DF2": -0.93, "RPBE": 0.63}, {"member": "OEt (monomer)", "note": "Its own record lists a doubt. Its largest rise ends at a product far above its lowest.", "r²SCAN+rVV10": -1.45, "HSE06-D3(BJ)": -1.51, "rev-vdW-DF2": -1.37, "RPBE": 1.17}], "agreement": {"margin": 0.03, "all methods but RPBE": {"on_each_member's_sign": {"agree": 3, "disagree": 0}, "on_each_pair's_order": {"agree": 2, "disagree": 0, "too_close_to_tell": 1}}, "all methods": {"on_each_member's_sign": {"agree": 0, "disagree": 3}, "on_each_pair's_order": {"agree": 0, "disagree": 3}}, "HSE06-D3(BJ) against r²SCAN+rVV10": {"on_each_member's_sign": {"agree": 3, "disagree": 0}, "on_each_pair's_order": {"agree": 2, "disagree": 0, "too_close_to_tell": 1}, "mean_difference": -0.0633, "mean_absolute_difference_as_percent_of_the_mean_size": 12.5, "mean_absolute_difference_in_changes_between_members_as_percent_of_their_mean_size": 69.6}, "rev-vdW-DF2 against r²SCAN+rVV10": {"on_each_member's_sign": {"agree": 3, "disagree": 0}, "on_each_pair's_order": {"agree": 3, "disagree": 0}, "mean_difference": 0.147, "mean_absolute_difference_as_percent_of_the_mean_size": 12.3, "mean_absolute_difference_in_changes_between_members_as_percent_of_their_mean_size": 50.0}, "RPBE against r²SCAN+rVV10": {"on_each_member's_sign": {"agree": 0, "disagree": 3}, "on_each_pair's_order": {"agree": 0, "disagree": 3}, "mean_difference": 1.94, "mean_absolute_difference_as_percent_of_the_mean_size": 161.8, "mean_absolute_difference_in_changes_between_members_as_percent_of_their_mean_size": 233.9}}}, {"quantity": "the adsorption energy, in eV", "methods_and_checks": ["Plane-wave PAW DFT on slabs in VASP 6.6.1, with no zero-point terms. A learned potential proposed the structures, r²SCAN+rVV10 converged them, and any other method is a single point on those. This sort of step missed our check against measurements. Against 4 measured apparent activation energies, of silanes with silica's OH and of water with Al–CH₃, with zero-point terms added, r²SCAN+rVV10 was off by 0.27 eV on average (31% of their mean size), and too low in 2. On the same structures the error was 0.26 eV (30%) in HSE06-D3(BJ), 0.28 eV (33%) in rev-vdW-DF2, 0.48 eV (56%) in RPBE. Of 5 differences over 0.3 eV between those cases, r²SCAN+rVV10 had the right sign in 3, and was off by 0.45 eV (55%) on average. One reference was measured in supercritical CO₂, and one is our slope through two measured rates. No barrier of a metal precursor, or on a nitride, was checked. As a rough test of energies, one molecule's ligand exchanges in r²SCAN+rVV10 released this share of a whole cycle's measured heat, which includes the film's condensation: 72% for Al₂O₃. These checks, and any counts of repeated searches, are from calculations in our DFT code, another code. On our DFT code's structures for 81 cases, VASP's barriers and energies differed from that code's by a mean 0.016 eV in r²SCAN+rVV10 (1.4% of their mean size), by 0.009 eV or less in HSE06-D3(BJ) and RPBE (under 1%), and by 0.031 eV in rev-vdW-DF2 (3%). In the 38 quickest of 64 cases that were repeated whole, r²SCAN+rVV10's values differed by a median 0.013 eV (1%). But three of those searches ended with another path or site, and had values up to fourfold, or 1.5 eV, apart. RPBE has no dispersion term, so can put a state that dispersion binds, as it does a large adsorbed molecule, far too high. The methods' agreement is therefore also counted without it."], "members": [{"member": "Cl", "note": "Its own record lists a doubt. In its adsorbed state a bond of the surface's own has already changed. Its largest rise ends at a product far above its lowest. Its barrier is out of a deeper well, in which a bond has already changed.", "r²SCAN+rVV10": -1.28, "HSE06-D3(BJ)": -1.5, "rev-vdW-DF2": -1.18, "RPBE": 0.15}, {"member": "F (monomer)", "note": "Its own record lists a doubt. In its adsorbed state a bond of the surface's own has already changed.", "r²SCAN+rVV10": -1.92, "HSE06-D3(BJ)": -1.9, "rev-vdW-DF2": -1.72, "RPBE": -0.43}, {"member": "OEt (monomer)", "note": "Its own record lists a doubt. Its largest rise ends at a product far above its lowest.", "r²SCAN+rVV10": -2.02, "HSE06-D3(BJ)": -2.08, "rev-vdW-DF2": -1.82, "RPBE": 0.74}], "agreement": {"margin": 0.03, "all methods but RPBE": {"on_each_member's_sign": {"agree": 3, "disagree": 0}, "on_each_pair's_order": {"agree": 3, "disagree": 0}}, "all methods": {"on_each_member's_sign": {"agree": 1, "disagree": 2}, "on_each_pair's_order": {"agree": 1, "disagree": 2}}, "HSE06-D3(BJ) against r²SCAN+rVV10": {"on_each_member's_sign": {"agree": 3, "disagree": 0}, "on_each_pair's_order": {"agree": 3, "disagree": 0}, "mean_difference": -0.0867, "mean_absolute_difference_as_percent_of_the_mean_size": 5.7, "mean_absolute_difference_in_changes_between_members_as_percent_of_their_mean_size": 32.4}, "rev-vdW-DF2 against r²SCAN+rVV10": {"on_each_member's_sign": {"agree": 3, "disagree": 0}, "on_each_pair's_order": {"agree": 3, "disagree": 0}, "mean_difference": 0.167, "mean_absolute_difference_as_percent_of_the_mean_size": 9.6, "mean_absolute_difference_in_changes_between_members_as_percent_of_their_mean_size": 13.5}, "RPBE against r²SCAN+rVV10": {"on_each_member's_sign": {"agree": 1, "disagree": 2}, "on_each_pair's_order": {"agree": 1, "disagree": 2}, "mean_difference": 1.89, "mean_absolute_difference_as_percent_of_the_mean_size": 108.8, "mean_absolute_difference_in_changes_between_members_as_percent_of_their_mean_size": 179.7}}}, {"quantity": "the reaction energy, in eV", "methods_and_checks": ["Plane-wave PAW DFT on slabs in VASP 6.6.1, with no zero-point terms. A learned potential proposed the structures, r²SCAN+rVV10 converged them, and any other method is a single point on those. This sort of step missed our check against measurements. Against 4 measured apparent activation energies, of silanes with silica's OH and of water with Al–CH₃, with zero-point terms added, r²SCAN+rVV10 was off by 0.27 eV on average (31% of their mean size), and too low in 2. On the same structures the error was 0.26 eV (30%) in HSE06-D3(BJ), 0.28 eV (33%) in rev-vdW-DF2, 0.48 eV (56%) in RPBE. Of 5 differences over 0.3 eV between those cases, r²SCAN+rVV10 had the right sign in 3, and was off by 0.45 eV (55%) on average. One reference was measured in supercritical CO₂, and one is our slope through two measured rates. No barrier of a metal precursor, or on a nitride, was checked. As a rough test of energies, one molecule's ligand exchanges in r²SCAN+rVV10 released this share of a whole cycle's measured heat, which includes the film's condensation: 72% for Al₂O₃. These checks, and any counts of repeated searches, are from calculations in our DFT code, another code. On our DFT code's structures for 81 cases, VASP's barriers and energies differed from that code's by a mean 0.016 eV in r²SCAN+rVV10 (1.4% of their mean size), by 0.009 eV or less in HSE06-D3(BJ) and RPBE (under 1%), and by 0.031 eV in rev-vdW-DF2 (3%). In the 38 quickest of 64 cases that were repeated whole, r²SCAN+rVV10's values differed by a median 0.013 eV (1%). But three of those searches ended with another path or site, and had values up to fourfold, or 1.5 eV, apart. RPBE has no dispersion term, so can put a state that dispersion binds, as it does a large adsorbed molecule, far too high. The methods' agreement is therefore also counted without it."], "members": [{"member": "Cl", "note": "Its own record lists a doubt. Its largest rise ends at a product far above its lowest. Its barrier is out of a deeper well, in which a bond has already changed.", "r²SCAN+rVV10": -1.6, "HSE06-D3(BJ)": -1.91, "rev-vdW-DF2": -1.48, "RPBE": -0.05}, {"member": "F (monomer)", "note": "Its own record lists a doubt.", "r²SCAN+rVV10": -1.43, "HSE06-D3(BJ)": -1.56, "rev-vdW-DF2": -1.25, "RPBE": -0.23}, {"member": "OEt (monomer)", "note": "Its own record lists a doubt. In RPBE another of its products lies lower. Its largest rise ends at a product far above its lowest.", "r²SCAN+rVV10": -1.24, "HSE06-D3(BJ)": -1.39, "rev-vdW-DF2": -1.04, "RPBE": 0.82}], "agreement": {"margin": 0.03, "all methods but RPBE": {"on_each_member's_sign": {"agree": 3, "disagree": 0}, "on_each_pair's_order": {"agree": 3, "disagree": 0}}, "all methods": {"on_each_member's_sign": {"agree": 2, "disagree": 1}, "on_each_pair's_order": {"agree": 2, "disagree": 1}}, "HSE06-D3(BJ) against r²SCAN+rVV10": {"on_each_member's_sign": {"agree": 3, "disagree": 0}, "on_each_pair's_order": {"agree": 3, "disagree": 0}, "mean_difference": -0.197, "mean_absolute_difference_as_percent_of_the_mean_size": 13.8, "mean_absolute_difference_in_changes_between_members_as_percent_of_their_mean_size": 50.0}, "rev-vdW-DF2 against r²SCAN+rVV10": {"on_each_member's_sign": {"agree": 3, "disagree": 0}, "on_each_pair's_order": {"agree": 3, "disagree": 0}, "mean_difference": 0.167, "mean_absolute_difference_as_percent_of_the_mean_size": 11.7, "mean_absolute_difference_in_changes_between_members_as_percent_of_their_mean_size": 22.2}, "RPBE against r²SCAN+rVV10": {"on_each_member's_sign": {"agree": 2, "disagree": 1}, "on_each_pair's_order": {"agree": 2, "disagree": 1}, "mean_difference": 1.6, "mean_absolute_difference_as_percent_of_the_mean_size": 112.6, "mean_absolute_difference_in_changes_between_members_as_percent_of_their_mean_size": 238.9}}}]}